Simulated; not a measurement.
{"title": "HF splitting its H–F bond over AlF and NH, with a second HF as the proton's relay, on AlN(10-10), with one F on each top Al and one H on each top N", "sort": "a cation's further halogenation", "process": "chemical etching, by neutral molecules or atoms in a vacuum, with no ions, light or solvent", "equation": "*AlF + *NH + HF(g) + HF(g) → *AlF–F + *NH–H + HF(g)", "notation": "A star marks an atom that is bound to the rest of the solid, a dot a dangling bond, and (g) one molecule or atom in the gas. A cation is written with every halogen that touches it, shared ones included, and without its other anions, so that isn't its valence.", "surface": "AlN(10-10), with one F on each top Al and one H on each top N.", "molecules": ["HF, hydrogen fluoride"], "series": [{"series": "A molecule parts over two of the surface's atoms (the etchant: HF; the surface: AlN(10-10), with one F on each top Al and one H on each top N; the site: 1; the cation's halogens: F; the atoms to which its halves are drawn: Al and NH)", "what_changes": "the proton's relay", "here": "HF"}, {"series": "A molecule parts over two of the surface's atoms (the etchant: HF; the proton's relay: HF; the cation's halogens: F; the atoms to which its halves are drawn: a cation and NH)", "what_changes": "the surface and its site", "here": "AlN(10-10), with one F on each top Al and one H on each top N; site 1, Al and NH"}], "method": {"slab": "The slab was cut from the bulk crystal, with 4 bilayers and the same ending on its back. That and the lowest 2 bilayers are held. The best arrangements from annealing with the learned potential PET-MAD-S were at most 0.01 eV lower in DFT. For this record DFT relaxed all but the 60 held atoms of the slab's 120 (Al₄₈N₄₈H₁₂F₁₂), in a periodic cell of 10.56 by 9.95 Å at 118° (0.93 nm²) that is 27.5 Å high. The cell's sides and the held atoms' places were set beforehand, with our DFT code, another plane-wave PAW code.", "dft": "Plane-wave PAW DFT in VASP 6.6.1, with a cutoff of 500 eV, the Γ point alone, Gaussian smearing of 0.01 eV and a dipole correction. Each gas is one molecule in a box, at the same cutoff. The PAW datasets are VASP's Al, F_GW_new, H_GW and N_GW_new, whose projectors are applied in real space on slabs. Structures were converged on r²SCAN+rVV10's own forces, to 0.03 eV/Å unless a doubt says otherwise, by our optimiser, in which a learned potential only chooses the next point. Each energy is then a single point from a fresh start, with its total moment held at a whole number. Where a closed shell on a slab had orbitals that polarise easily, or a narrow gap, a start with opposed moments was tried too, and a triplet if that won, if the gap was narrow or, in r²SCAN+rVV10, if one atom had filled and empty levels close together. A molecule with a small gap was tried at other total moments. Other methods began from r²SCAN+rVV10's moments, and on a slab kept an open shell's total. The lowest state is given, and that search can miss a lower one. The values in HSE06-D3(BJ), rev-vdW-DF2 and RPBE are such single points on r²SCAN+rVV10's structures, and not those methods' own minima or saddles. RPBE has no dispersion term, so can put a state that dispersion binds, as it does a large adsorbed molecule, far too high. Short launches in RPBE start each run, seed its spins, and print the charges of r²SCAN+rVV10's orbitals, which they then hold still. Their energies and forces, of which VASP can warn, aren't used. HSE06's exact exchange is on VASP's coarser grid (PRECFOCK = Fast), which by an estimate puts about 1% of such cases off by 0.02 to 0.05 eV, or over 10% of a small value.", "search": "Paths were searched with the potential PET-MAD (PET-MAD-S 1.6, learned from r²SCAN without spin), with D3(BJ) added. From 4 choices of reacting atoms it relaxed 156 poses with the bonds half made, tried to climb from 8 of them to saddles, and drove the bonds from 16 other starts, and found 10 paths, repeats included. The choices were of these sorts: over two bonded atoms; over two atoms that aren't bonded. 8 of the lowest paths were then tried in DFT. The record gives one that runs downhill from the gas if there is one, and otherwise the lowest, preferring those without side reactions. Each saddle has a negative curvature in DFT, and was followed down on both sides. A lower path, or another reaction altogether, may exist. Any barrier between the gas and the path's start wasn't searched for in DFT. Beside those counts, a second search from 28 new starts, with another learned potential, offered DFT two further paths. The lowest product was also sought by a second search, from new starts.", "zero_point_terms": "They are harmonic, from the vibrations of 15 atoms at and around the reacting bonds, with all the others held. DFT's are from central differences of 0.03 Å, which soften the turning of an X–H, so that a free H₂'s or HF's reads up to about 200i cm⁻¹. "}, "known_errors": ["This sort of step hasn't been checked against measurements. Where 17 saddles from the same search were set against experiments, mostly for small molecules on silicon and metals, r²SCAN+rVV10's energy from the gas was off by 0.38 eV on average (70% of their mean size), and too low in 16. These checks, and any counts of repeated searches, are from calculations in our DFT code, another code. The quickest 26 of 28 steps that were searched afresh in both codes had the same sort of outcome, though in one a search found only a part of the path. Their r²SCAN+rVV10 barriers and other energies differed by a mean 0.018 eV (under 2%), and by at most 0.05 eV but for two reaction energies (0.13 and 0.28 eV), whose searches probably found different products. The other 2 weren't compared.", "In a random 44 steps with a whole barrier, a harder search from another seed moved that by a mean 0.04 eV (3%), and lowered no highest saddle by over 0.05 eV, but in two it found only a barrier 0.3 or 0.5 eV (5 or 48%) higher. Of eight with a partial or stray path, it lowered one by 1.05 eV (75% of those barriers' mean). Of 11 with no barrier, it gave a saddle in one. ", "Energies are electronic ones, extrapolated to no smearing, with no zero-point, thermal or entropy terms and no spin–orbit coupling. They hold for this slab and coverage, and the slab's size wasn't varied for this case."], "reacting_bonds": {"mechanism_searched": "The molecule's F goes to Al. Its H goes to NH. The proton goes by way of a second HF, which takes it and gives up one of its own.", "site_and_mechanism": "over two atoms that aren't bonded", "bonds_to_form": ["Al85–F121", "F123–H122", "N92–H124"], "bonds_to_break": ["F121–H122", "F123–H124"]}, "outcome": "One saddle was found on the path. The step's largest rise is from the adsorbed complex to the products apart.", "values": [{"quantity": "barrier", "definition": "The energy of the saddle less that of the adsorbed complex. The path itself starts 0.06 eV above the latter, and no barrier between those two was calculated.", "eV": {"r²SCAN+rVV10": 2.04, "HSE06-D3(BJ)": 2.27, "rev-vdW-DF2": 2.0, "RPBE": 2.39}, "agreement": "The slab's 3 methods with dispersion span 0.27 eV, or 13% of r²SCAN+rVV10's value.", "zero_point_term_to_add_eV": {"r²SCAN+rVV10": -0.12}}, {"quantity": "saddle's energy from the gas", "definition": "The energy of the saddle less that of the reactants apart. It's negative where the saddle lies below the gas's level.", "eV": {"r²SCAN+rVV10": 0.93, "HSE06-D3(BJ)": 1.35, "rev-vdW-DF2": 1.1, "RPBE": 2.12}, "agreement": "The slab's 3 methods with dispersion agree on the sign, and span 0.42 eV, or 45% of r²SCAN+rVV10's value. RPBE, without dispersion, has the same sign as r²SCAN+rVV10.", "zero_point_term_to_add_eV": {"r²SCAN+rVV10": 0.03}}, {"quantity": "reverse barrier", "definition": "The energy of the saddle less that of the path's end.", "eV": {"r²SCAN+rVV10": 0.39, "HSE06-D3(BJ)": 0.43, "rev-vdW-DF2": 0.37, "RPBE": 0.44}, "agreement": "The slab's 3 methods with dispersion span 0.06 eV, or 15% of r²SCAN+rVV10's value.", "zero_point_term_to_add_eV": {"r²SCAN+rVV10": -0.09}}, {"quantity": "largest rise", "definition": "Each method's own largest rise from one state to a later one, between the reactants and the products, among the states that it calculated. In r²SCAN+rVV10 it's from the adsorbed complex to the products apart. In r²SCAN+rVV10 its surface after the step lies 0.34 eV above the lowest product found, so a better way to the gas may need up to that much less.", "eV": {"r²SCAN+rVV10": 2.3, "HSE06-D3(BJ)": 2.37, "rev-vdW-DF2": 2.19, "RPBE": 2.39}, "agreement": "The slab's 3 methods with dispersion span 0.18 eV, or 8% of r²SCAN+rVV10's value.", "zero_point_term_to_add_eV": {"r²SCAN+rVV10": -0.11}}, {"quantity": "adsorption energy", "definition": "The energy of the adsorbed complex less that of the reactants apart. It's negative where the gas binds, before it reacts. Only places near the reacting sites were searched.", "eV": {"r²SCAN+rVV10": -1.11, "HSE06-D3(BJ)": -0.92, "rev-vdW-DF2": -0.9, "RPBE": -0.27}, "agreement": "The slab's 3 methods with dispersion agree on the sign, and span 0.21 eV, or 19% of r²SCAN+rVV10's value. RPBE, without dispersion, has the same sign as r²SCAN+rVV10.", "zero_point_term_to_add_eV": {"r²SCAN+rVV10": 0.15}}, {"quantity": "reaction energy", "definition": "The energy of the products apart less that of the reactants apart. It's negative where the step releases energy. The surface after was relaxed from this path's end, and may not be in its lowest form.", "eV": {"r²SCAN+rVV10": 1.19, "HSE06-D3(BJ)": 1.45, "rev-vdW-DF2": 1.29, "RPBE": 1.89}, "agreement": "The slab's 3 methods with dispersion agree on the sign, and span 0.26 eV, or 22% of r²SCAN+rVV10's value. RPBE, without dispersion, has the same sign as r²SCAN+rVV10.", "zero_point_term_to_add_eV": {"r²SCAN+rVV10": 0.04}}, {"quantity": "reaction energy to the lowest product found", "definition": "The same equation's energy, to the lowest product of a separate search over sites and conformers, which a learned potential proposed and DFT relaxed. No path to that product was calculated. This case's series take this value. Its route or site: over two bonded atoms. In it Al85 is bonded to F97, F121, N79 and N81; N91 is bonded to H124, H103, Al74 and Al76; F121 is bonded to Al85; H124 is bonded to N91.", "eV": {"r²SCAN+rVV10": 0.85, "HSE06-D3(BJ)": 1.01, "rev-vdW-DF2": 0.99, "RPBE": 1.51}, "agreement": "The slab's 3 methods with dispersion agree on the sign, and span 0.16 eV, or 19% of r²SCAN+rVV10's value. RPBE, without dispersion, has the same sign as r²SCAN+rVV10."}, {"quantity": "reaction energy before anything leaves", "definition": "The energy of the path's end less that of the reactants apart.", "eV": {"r²SCAN+rVV10": 0.54, "HSE06-D3(BJ)": 0.93, "rev-vdW-DF2": 0.73, "RPBE": 1.68}, "agreement": "The slab's 3 methods with dispersion agree on the sign, and span 0.39 eV, or 72% of r²SCAN+rVV10's value. RPBE, without dispersion, has the same sign as r²SCAN+rVV10.", "zero_point_term_to_add_eV": {"r²SCAN+rVV10": 0.12}}, {"quantity": "desorption energy of what leaves", "definition": "The energy of the products apart less that of the path's end. It includes the surface's relaxation afterwards, and no barrier to it was searched for. In r²SCAN+rVV10 its surface after the step lies 0.34 eV above the lowest product found, so a better way to the gas may need up to that much less.", "eV": {"r²SCAN+rVV10": 0.65, "HSE06-D3(BJ)": 0.52, "rev-vdW-DF2": 0.56, "RPBE": 0.21}, "agreement": "The slab's 3 methods with dispersion agree on the sign, and span 0.13 eV, or 20% of r²SCAN+rVV10's value. RPBE, without dispersion, has the same sign as r²SCAN+rVV10.", "zero_point_term_to_add_eV": {"r²SCAN+rVV10": -0.09}}], "rate_constants": {"about": "log₁₀ of rates in s⁻¹ over one saddle at one site, by harmonic transition-state theory. Each takes its method's energies, and r²SCAN+rVV10's quantum vibrations of the atoms that the zero-point terms cover, with those under 50 cm⁻¹ raised to that. The spread is that of the methods with dispersion. It isn't the whole error, since tunnelling, other paths, anharmonic motion and the other atoms' entropy are left out. None is given where a barrier is too low for the theory, or from a molecule that the method binds by under 3kT. They haven't been checked against measurements, and aren't rates of growth or etching.", "tables": [{"of": "From the adsorbed complex over the saddle. The molecule can desorb instead, so this doesn't rank gases by how readily they react. The products lie above this saddle, so the whole step can be far slower.", "rates": [{"celsius": 25, "log10_per_second": {"r²SCAN+rVV10": -21.1, "HSE06-D3(BJ)": -24.9, "rev-vdW-DF2": -20.4, "RPBE": -26.9}, "spread_in_decades": 4.5}, {"celsius": 250, "log10_per_second": {"r²SCAN+rVV10": -7.3, "HSE06-D3(BJ)": -9.6, "rev-vdW-DF2": -7.0, "RPBE": null}, "spread_in_decades": 2.6}, {"celsius": 600, "log10_per_second": {"r²SCAN+rVV10": -0.1, "HSE06-D3(BJ)": -1.4, "rev-vdW-DF2": 0.1, "RPBE": null}, "spread_in_decades": 1.5}]}, {"of": "Backwards from the path's end over the saddle. The molecule can desorb instead, so this doesn't rank gases by how readily they react.", "rates": [{"celsius": 25, "log10_per_second": {"r²SCAN+rVV10": 7.3, "HSE06-D3(BJ)": 6.7, "rev-vdW-DF2": 7.7, "RPBE": 6.4}, "spread_in_decades": 1.0}, {"celsius": 250, "log10_per_second": {"r²SCAN+rVV10": 9.5, "HSE06-D3(BJ)": 9.1, "rev-vdW-DF2": 9.7, "RPBE": null}, "spread_in_decades": 0.6}, {"celsius": 600, "log10_per_second": {"r²SCAN+rVV10": 10.6, "HSE06-D3(BJ)": 10.3, "rev-vdW-DF2": 10.7, "RPBE": null}, "spread_in_decades": 0.4}]}]}, "states": {"about": "All of these are r²SCAN+rVV10's, unless a key names another method. An atom's number is its place in the cell, and a bonded neighbour is any atom within about 1.3 times the sum of the covalent radii, which at a saddle can be a mere contact. Energies count from the surface before the step, with any arriving gas far away. An imaginary wavenumber is from DFT's curvature along a direction that the optimiser's model gave, so its size is roughly a lower limit. Stiff vibrations are the harmonic ones above 1300 cm⁻¹, of the atoms around the reacting bonds alone. A slab's gap and edges are those of the whole thin slab at its k-points, surface states and underside included, so they aren't the material's own. Where a molecule has no bound empty level, its LUMO is a state of its box. The dipole is the whole cell's, and is positive where its positive end is on top. Bader's charges are from VASP's smooth valence density, in basins that critic2 found, and in tests lay up to 0.23 e from those of our DFT code (about 6% of Si's, and 10% of H's). ", "in_order": [{"state": "the surface before the step", "is": "a minimum", "stiff_vibrations_per_cm": [3359, 3360], "bonded_neighbours_Å": {"Al85": "F97 1.66, N79 1.89, N81 1.89, N91 1.89", "N92": "H104 1.03, Al75 1.88, Al73 1.88, Al86 1.89"}, "bader_charges_e": {"Al85": 2.44, "N92": -2.08}, "gap_eV": {"r²SCAN+rVV10": 5.27, "HSE06-D3(BJ)": 6.05}, "band_edges_from_the_vacuum_eV": {"r²SCAN+rVV10": {"highest_filled": -8.55, "lowest_empty": -3.28}, "HSE06-D3(BJ)": {"highest_filled": -9.18, "lowest_empty": -3.14}}, "dipole_e_Å": 0.0}, {"state": "the first arriving gas", "is": "a molecule of HF", "lengths_Å": {"F121–H122": 0.92}, "stiff_vibrations_per_cm": [4055], "bonded_neighbours_Å": {"F121": "H122 0.92", "H122": "F121 0.92"}, "bader_charges_e": {"F121": -0.77, "H122": 0.77}, "homo_lumo_gap_eV": {"r²SCAN+rVV10": 9.72, "HSE06-D3(BJ)": 10.73}}, {"state": "the second arriving gas", "is": "a molecule of HF", "lengths_Å": {"F123–H124": 0.92}, "stiff_vibrations_per_cm": [4055], "bonded_neighbours_Å": {"F123": "H124 0.92", "H124": "F123 0.92"}, "bader_charges_e": {"F123": -0.77, "H124": 0.77}, "homo_lumo_gap_eV": {"r²SCAN+rVV10": 9.72, "HSE06-D3(BJ)": 10.73}}, {"state": "the adsorbed complex", "is": "a minimum off the path, the lowest that was found with the gas whole, which may lie at another site", "energy_eV": -1.11, "lengths_Å": {"F123–H122": 3.0, "F121–H122": 0.94, "F123–H124": 0.94, "H124–F98": 1.75, "H122–F97": 1.79}, "stiff_vibrations_per_cm": [3344, 3379, 3671, 3708], "bonded_neighbours_Å": {"F97": "Al85 1.69", "F98": "Al86 1.68", "F121": "H122 0.94", "H122": "F121 0.94", "F123": "H124 0.94", "H124": "F123 0.94"}, "bader_charges_e": {"F97": -0.85, "F98": -0.85, "F121": -0.8, "H122": 0.79, "F123": -0.8, "H124": 0.8, "sum over the atoms from the gas": -0.02}, "gap_eV": {"r²SCAN+rVV10": 5.28, "HSE06-D3(BJ)": 6.06}, "dipole_e_Å": 0.0}, {"state": "the path's start", "is": "a minimum", "energy_eV": -1.05, "lengths_Å": {"Al85–F121": 4.18, "F123–H122": 1.56, "N92–H124": 3.85, "F121–H122": 0.95, "F123–H124": 0.95}}, {"state": "the saddle", "is": "a saddle", "energy_eV": 0.93, "lengths_Å": {"Al85–F121": 1.82, "F123–H122": 1.13, "N92–H124": 1.33, "F121–H122": 1.18, "F123–H124": 1.16}, "angles_deg": {"H122–F121–Al85": 111, "F121–H122–F123": 158, "H124–F123–H122": 94, "F123–H124–N92": 161}, "imaginary_wavenumber_per_cm": 937, "stiff_vibrations_per_cm": [1415, 1659, 1809, 3303, 3344], "bonded_neighbours_Å": {"Al85": "F121 1.82, F97 1.86, N91 1.90, N79 1.90, N81 2.00", "N92": "H104 1.03, H124 1.33, Al86 1.93, Al73 2.00, Al75 2.02", "F121": "H122 1.18, Al85 1.82", "H122": "F123 1.13, F121 1.18", "F123": "H122 1.13, H124 1.16", "H124": "F123 1.16, N92 1.33"}, "bader_charges_e": {"Al85": 2.47, "N92": -1.97, "F121": -0.82, "H122": 0.75, "F123": -0.72, "H124": 0.62}, "gap_eV": {"r²SCAN+rVV10": 5.22, "HSE06-D3(BJ)": 6.0}, "dipole_e_Å": 0.13, "other_bonds_since_the_reactants": "Al90–F97 formed"}, {"state": "the path's end", "is": "a minimum", "energy_eV": 0.54, "lengths_Å": {"Al85–F121": 1.74, "F123–H122": 0.95, "N92–H124": 1.05, "F121–H122": 3.09, "F123–H124": 2.04}, "stiff_vibrations_per_cm": [1569, 2295, 3119, 3351, 3431], "bonded_neighbours_Å": {"Al85": "F121 1.74, F97 1.85, N91 1.92, N79 1.92, N81 2.05", "N92": "H124 1.05, H104 1.10, Al73 1.97, Al86 2.00, Al75 2.11", "F121": "Al85 1.74", "H122": "F123 0.95", "F123": "H122 0.95", "H124": "N92 1.05"}, "bader_charges_e": {"Al85": 2.47, "N92": -1.96, "F121": -0.82, "H122": 0.79, "F123": -0.8, "H124": 0.53}, "gap_eV": {"r²SCAN+rVV10": 5.23, "HSE06-D3(BJ)": 6.01}, "dipole_e_Å": 0.0, "other_bonds_since_the_reactants": "Al90–F97 formed"}, {"state": "the surface after the step", "is": "a minimum", "lengths_Å": {"Al85–F121": 1.75, "N92–H124": 1.04}, "stiff_vibrations_per_cm": [1531, 2034, 3157, 3363], "bonded_neighbours_Å": {"Al85": "F121 1.75, F97 1.85, N79 1.91, N91 1.92, N81 2.05", "N92": "H124 1.04, H104 1.12, Al73 1.96, Al75 2.02, Al86 2.07", "F121": "Al85 1.75", "H124": "N92 1.04"}, "bader_charges_e": {"Al85": 2.47, "N92": -1.96, "F121": -0.81, "H124": 0.5}, "gap_eV": {"r²SCAN+rVV10": 5.23, "HSE06-D3(BJ)": 6.0}, "band_edges_from_the_vacuum_eV": {"r²SCAN+rVV10": {"highest_filled": -8.41, "lowest_empty": -3.18}, "HSE06-D3(BJ)": {"highest_filled": -9.05, "lowest_empty": -3.05}}, "dipole_e_Å": 0.07, "other_bonds_since_the_reactants": "Al90–F97 formed"}, {"state": "the leaving gas", "is": "a molecule of HF", "lengths_Å": {"F123–H122": 0.92}, "stiff_vibrations_per_cm": [4061], "bonded_neighbours_Å": {"H122": "F123 0.92", "F123": "H122 0.92"}, "bader_charges_e": {"H122": 0.77, "F123": -0.77}, "homo_lumo_gap_eV": {"r²SCAN+rVV10": 9.71, "HSE06-D3(BJ)": 10.72}}]}, "structures": {"about": "Positions in Å of the reacting groups and the atoms that hold them, with the vacuum along +z. The minima and saddles are r²SCAN+rVV10's. The slab is periodic in its plane, so two bonded atoms may be printed a cell apart.", "the path's start": "Al73 -2.36 4.41 15.63; Al75 0.39 5.87 15.63; N79 -3.24 6.06 15.61; N81 -0.50 7.52 15.61; Al85 -2.13 7.29 16.52; Al86 0.20 2.91 16.50; N91 -3.02 8.96 16.47; N92 -0.69 4.57 16.47; F97 -1.90 6.79 18.08; H104 -0.79 4.90 17.44; F121 0.73 5.40 18.91; H122 0.93 4.74 19.57; F123 1.07 3.37 20.30; H124 0.88 2.85 19.53", "the saddle": "Al73 -2.36 4.40 15.59; Al75 0.36 5.91 15.57; N79 -3.20 6.02 15.61; N81 -0.57 7.52 15.66; Al85 -2.28 7.29 16.68; Al86 0.27 2.80 16.51; N91 -3.03 9.02 16.46; N92 -0.65 4.50 16.61; F97 -3.67 6.94 17.86; H104 -0.13 4.98 17.37; F121 -1.33 6.77 18.15; H122 -1.76 5.78 18.59; F123 -1.99 4.67 18.66; H124 -1.44 4.41 17.67", "the path's end": "Al73 -2.41 4.39 15.58; Al75 0.41 5.92 15.60; N79 -3.21 6.03 15.60; N81 -0.54 7.51 15.62; Al85 -2.26 7.27 16.71; Al86 0.30 2.83 16.51; N91 -3.01 9.02 16.47; N92 -0.77 4.52 16.66; F97 -3.66 6.95 17.88; H104 -0.79 5.43 17.28; F121 -1.23 6.65 17.97; H122 -3.44 4.69 18.87; F123 -2.58 4.29 18.94; H124 -1.14 4.06 17.52"}, "run_times": ["search for the step's paths with the learned potential PET-MAD and D3(BJ) (124 atoms): 3,848 s on 16 vCPUs (AMD EPYC).", "starts for a second search with the learned potential PET-MAD and D3(BJ) (124 atoms): 303 s on 8 vCPUs (AMD EPYC).", "searches for saddles and their ends with a learned potential, and not DFT (124 atoms): 192 s on one shared H100.", "single points on a second search's paths with the learned potential PET-MAD and D3(BJ) (124 atoms): 100 s on 4 vCPUs (AMD EPYC).", "r²SCAN+rVV10 relaxation in VASP, with the learned potential PET-MAD choosing the steps, 9 runs (120 to 124 atoms): 207 to 431 s each on 32 vCPUs (AMD EPYC, Intel Xeon).", "r²SCAN+rVV10 single point in VASP, after a rough start in RPBE, 12 runs (120 to 124 atoms): 185 to 424 s each on 32 vCPUs (AMD EPYC, Intel Xeon).", "r²SCAN+rVV10 relaxation of a molecule in VASP, with the learned potential PET-MAD choosing the steps, 2 runs (2 atoms): 61 to 112 s each on 8 vCPUs (AMD EPYC).", "r²SCAN+rVV10 single point of a molecule in VASP, after a rough start in RPBE, 2 runs (2 atoms): 94 to 104 s each on 8 vCPUs (AMD EPYC).", "r²SCAN+rVV10 search for saddles and their ends in VASP, with the learned potential PET-MAD choosing the steps (124 atoms): 8,233 s on 32 vCPUs (AMD EPYC).", "search for the lowest product with the learned potential PET-MAD and D3(BJ), 2 runs (122 to 124 atoms): 346 to 388 s each on 16 vCPUs (AMD EPYC).", "first guesses at the step's saddles with the learned potential PET-MAD and D3(BJ) (122 atoms): 234 s on 16 vCPUs (AMD EPYC).", "relaxations with a learned potential, and not DFT (122 atoms): 49 s on one shared H100.", "rev-vdW-DF2 single point in VASP, after a rough start in RPBE, 6 runs (120 to 124 atoms): 107 to 179 s each on 16 vCPUs (AMD EPYC).", "RPBE single point in VASP, after a rough start in RPBE, 6 runs (120 to 124 atoms): 92 to 154 s each on 16 vCPUs (AMD EPYC, Intel Xeon).", "HSE06-D3(BJ) single point in VASP, after a rough start in RPBE, 6 runs (120 to 124 atoms): 237 to 425 s each on 32 vCPUs (AMD EPYC, Intel Xeon).", "rev-vdW-DF2 single point of a molecule in VASP, after a rough start in RPBE, 2 runs (2 atoms): 34 s each on 8 vCPUs (AMD EPYC).", "RPBE single point of a molecule in VASP, after a rough start in RPBE, 2 runs (2 atoms): 17 to 20 s each on 8 vCPUs (AMD EPYC).", "HSE06-D3(BJ) single point of a molecule in VASP, after a rough start in RPBE, 2 runs (2 atoms): 24 to 30 s each on 8 vCPUs (AMD EPYC).", "r²SCAN+rVV10 force constants by finite differences in VASP, 5 runs (120 to 124 atoms): 2,617 to 4,541 s each on 32 vCPUs (AMD EPYC, Intel Xeon).", "r²SCAN+rVV10 force constants by finite differences in VASP, 2 runs (2 atoms): 263 to 309 s each on 8 vCPUs (AMD EPYC)."]}